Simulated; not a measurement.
{"step": "SiCl3CH3* → CH3* + SiCl3*", "face": "tetragonal MoSi₂(110)", "about": "Part of a network of reactions for the thermal atomic layer deposition of MoSi2 on itself. The slab was cut from the crystal at rev-vdW-DF2's lattice (a = 3.215, c = 7.867 Å), and is 6.8 Å thick, with its lowest 50% of atoms held and Mo and Si outermost. In rev-vdW-DF2 its surface energy is 8% above that of the lowest face that was tried, (112), at chemical potentials midway between those of the film's equilibria with its two neighbouring solids. In rev-vdW-DF2's tests of this slab with Cl, CO and an adatom, a finer k-mesh than the energies' moved an energy of adsorption by up to 0.005 eV (0.2%), a wider cell (where the site was the same) by 0.007 eV (0.3%), and more held layers by 0.04 eV (2.1%), where the percentages are of those energies' mean size. The film is taken to be this form of the crystal, though it may grow in another, or be amorphous.", "method": "Plane-wave PAW DFT in our DFT code. rev-vdW-DF2 made the structures and vibrations, from starts that learned potentials proposed, and r²SCAN+rVV10, optB88-vdW and RPBE are single points on those structures. optB88-vdW is close kin to rev-vdW-DF2, so their agreement shows little, and RPBE has no dispersion, so it binds large fragments too weakly. A star marks what is adsorbed. Each fragment is alone in its cell on a clean face, where a film that grows is crowded and rough. Energies are electronic, with no zero-point energy unless they say so. The slab is Mo28Si56, with its lowest 42 atoms held, in a cell of 1.25 nm² by 25 Å, with a dipole correction. Its k-mesh is 2×2 shifted for structures and 3×3 for energies, which are extrapolated from a Gaussian smearing of 0.2 eV. Each energy had a search for lower electronic states. rev-vdW-DF2's also tested for a magnet, and the other methods have spin only where it found one. Wavenumbers are with the slab held still, so by the reduced mass the stretch of a bond to one of its atoms is too low, by up to about half where that atom is much the lighter. Reactants and products are each at their lowest found, and apart, from runs that aren't among those timed here. For a metal complex that any cycle doses, a whole silane, H2, O2, O3 and N2O, that is only among the forms in which it lands from the gas. Free molecules and solids were relaxed in rev-vdW-DF2 too, in cells and meshes of their own, and each method has one cutoff for them and the slab. Atoms count as bonded within 1.22 times the sum of their covalent radii plus 0.1 Å, and hollows of different stacking aren't told apart.", "search": "The learned potential PET-MAD began 18 scans and 40 guesses with the bonds half made, and refined the lowest, which it also tried at 24 other places. Another learned potential climbed from 32 copies of the lowest tops. DFT tried 1 of the lowest paths, and a lower one may exist. Moves between sites and conformers are taken to be faster than the step. One calculator jumped between all these structures, which is the likely cause of any warning on its trajectory's energy.", "known_errors": ["Against 15 barriers of small molecules on Ru, Rh, Ir and NiAl, derived from measurements (three are those of functionals that match molecular beams, one of them RPBE), the mean absolute error was 0.41 eV (46% of the mean size) in rev-vdW-DF2, 0.50 (55%) in r²SCAN+rVV10, 0.35 (39%) in optB88-vdW and 0.16 (18%) in RPBE. On average rev-vdW-DF2 put the 7 from the gas 0.56 eV (77%) too low, the 5 splittings on the surface 0.29 eV (31%) too low and the 3 recombinations 0.28 eV (22%) too high. In rev-vdW-DF2, 29 differences between them of over 0.2 eV (0.87 on average) were 58% off, and 86% had the right sign. So rev-vdW-DF2 missed our pass mark (0.2 eV and 25%, with differences under 50% off and 85% right in sign). RPBE met it. Trends between faces are barely tested. No measured case had a halogen, a precursor or a large ligand, or was on Mo or a silicide.", "A random 162 steps were searched again on PET-MAD alone, about three times as hard and from another seed. In rev-vdW-DF2 its top was over 0.1 eV lower (about 14% of a typical barrier) in 24, and that much higher in 11. Only 10 of the lower ones were converged saddles that lead to the products, and those were at most 0.5 eV lower.", "As a test of the program alone, VASP made r²SCAN+rVV10 single points on the same structures for 1099 steps of smaller fragments without spin. Its barriers differed from our DFT code's by a mean 0.004 eV (0.6% of their mean size), and by at most 0.03."], "outcome": "The top is a saddle that was converged on DFT's forces, with a negative curvature along its mode. DFT relaxations from its two sides gave the structures before and after it. Those could stop at 0.05 eV/Å, so either may be a shelf and no true minimum. It's the highest point of a path of several stages, not all of which DFT followed.", "top_above_the_reactants_eV": {"rev-vdW-DF2": 1.59, "r²SCAN+rVV10": 1.7, "optB88-vdW": 1.64, "RPBE": 1.6, "range": "0.11 eV, 7% of their mean size (0.11 eV without RPBE)"}, "top_above_the_free_molecule_eV": {"rev-vdW-DF2": -0.12, "r²SCAN+rVV10": 0.14, "optB88-vdW": -0.1, "RPBE": 1.37, "range": "1.49 eV, 345% of their mean size (0.26 eV without RPBE)", "signs": "differ"}, "reaction_energy_eV": {"rev-vdW-DF2": 0.5, "r²SCAN+rVV10": 0.55, "optB88-vdW": 0.56, "RPBE": 0.52, "range": "0.06 eV, 11% of their mean size (0.06 eV without RPBE)", "signs": "agree"}, "rates": {"about": "By transition-state theory, at kT/h over the highest in free energy of the top and the two sides, with no tunnelling, diffusion or count of equivalent paths. Where two fragments meet, a constant is per site, and is to be multiplied by both coverages. The adsorbate's atoms vibrate harmonically on a rigid slab, with imaginary modes and those under 50 cm⁻¹ raised to that, which understates the entropy of what is loosely bound.", "°C": [200, 300, 400], "forward": {"rev-vdW-DF2_zero_point_change_to_the_top_eV": -0.09, "rev-vdW-DF2_prefactor_over_the_top_at_300_°C_per_s": "5.1e+12", "log10_rate_constant_per_s": {"rev-vdW-DF2": [-3.3, -0.4, 1.6], "r²SCAN+rVV10": [-4.5, -1.4, 0.7], "optB88-vdW": [-3.8, -0.9, 1.2], "RPBE": [-3.4, -0.5, 1.5], "range": [1.2, 1.0, 0.9], "range_without_RPBE": [1.2, 1.0, 0.9]}}, "backward": {"rev-vdW-DF2_zero_point_change_to_the_top_eV": -0.05, "rev-vdW-DF2_prefactor_over_the_top_at_300_°C_per_s": "1.2e+13", "log10_rate_constant_per_s": {"rev-vdW-DF2": [1.9, 3.9, 5.3], "r²SCAN+rVV10": [1.3, 3.4, 4.9], "optB88-vdW": [2.1, 4.1, 5.5], "RPBE": [2.0, 4.0, 5.4], "range": [0.8, 0.7, 0.6], "range_without_RPBE": [0.8, 0.7, 0.6]}}, "from_the_gas": {"about": "Of an ideal gas that is trapped at every collision, and then either leaves or takes this step, on 15 sites a nm².", "collisions_per_site_and_s_at_10_Pa": [6600.0, 6000.0, 5500.0], "log10_chance_per_collision": {"rev-vdW-DF2": [-2.5, -2.7, -2.8], "r²SCAN+rVV10": [-5.3, -4.9, -4.7], "optB88-vdW": [-2.8, -2.9, -2.9], "RPBE": [-18.4, -15.8, -13.9], "range": [15.9, 13.1, 11.1], "range_without_RPBE": [2.8, 2.2, 1.9]}}}, "in_rev-vdW-DF2": {"apart": {"SiCl3CH3*": "Si to 1 Si; Cl to 1 Mo (×3)", "CH3*": "C to 1 Mo and 1 Si; H to 1 Mo", "SiCl3*": "Cl to 1 Mo (×2); Si to 1 Mo and 1 Si"}, "along_the_path": {"before": {"eV_against_the_top_on_the_structures_mesh": -1.09, "parting_C1–Si5_Å": 1.87, "bonded": "Si to 1 Si; Cl to 1 Mo (×2)"}, "top": {"eV_against_the_top_on_the_structures_mesh": 0.0, "parting_C1–Si5_Å": 2.51, "bonded": "C to 1 Mo; H to 1 Mo; Si to 1 Si; Cl to 1 Mo (×2)"}, "after": {"eV_against_the_top_on_the_structures_mesh": -0.4, "parting_C1–Si5_Å": 3.47, "bonded": "C to 1 Mo; Si to 1 Si; Cl to 1 Mo (×2)"}}, "at_the_top": {"bonds_to_the_slab_Å": {"C1–Mo(s)": [2.31], "H4–Mo(s)": [2.17], "Si5–Si(s)": [2.42], "Cl6–Mo(s)": [2.58], "Cl7–Mo(s)": [2.6]}, "own_bonds_Å": {"C1–H2": 1.1, "C1–H3": 1.1, "C1–H4": 1.13, "Si5–Cl6": 2.3, "Si5–Cl7": 2.29, "Si5–Cl8": 2.11}, "bader_charge_e": -0.86, "bader_charges_e": {"C1": -0.44, "H2": 0.02, "H3": 0.02, "H4": -0.0, "Si5": 1.55, "Cl6": -0.65, "Cl7": -0.65, "Cl8": -0.7}, "work_function_eV": {"clean": 4.45, "with_it": 4.85}, "d_band_centre_of_the_bonded_atoms_when_clean_eV": -0.11, "largest_move_of_a_slab_atom_Å": 0.11, "wavenumbers_cm-1": "301i 58 65 74 89 113 149 168 175 201 205 253 303 340 343 409 496 581 1130 1306 1380 2631 2952 3023", "structure_Å": "C1 0.00 0.00 2.30; H2 -0.82 -0.35 2.94; H3 0.90 0.19 2.91; H4 -0.32 1.04 2.00; Si5 0.75 -2.39 2.50; Cl6 -0.59 -4.26 2.50; Cl7 2.99 -2.85 2.53; Cl8 0.60 -2.13 4.58; Mo(s) -0.15 0.22 0.00; Si(s) 0.70 -2.29 0.08; Mo(s) -1.00 -4.30 -0.05; Mo(s) 3.28 -2.80 -0.05"}}, "run_times": ["a search for a fragment's poses with the learned potential PET-MAD (92 atoms): 570 s on 16 vCPUs (Intel Xeon).", "a search for a step's saddles with the learned potential PET-MAD (92 atoms): 3,562 s on 16 vCPUs (Intel Xeon).", "rev-vdW-DF2 search for a saddle and its ends in our DFT code, with the learned potential PET-MAD choosing the steps (92 atoms): 670 s on 16 vCPUs (AMD EPYC).", "rev-vdW-DF2 relaxation of a slab in our DFT code (84 atoms): 23 s on 16 vCPUs (AMD EPYC).", "rev-vdW-DF2 single point on a slab in our DFT code, with a search for lower electronic states, 3 runs (84 to 92 atoms): 23 to 395 s each on 16 vCPUs (AMD EPYC, Intel Xeon).", "r²SCAN+rVV10 single point on a slab in our DFT code, with a search for lower electronic states, 2 runs (84 to 92 atoms): 89 to 420 s each on 16 vCPUs (AMD EPYC, Intel Xeon).", "optB88-vdW single point on a slab in our DFT code, with a search for lower electronic states, 2 runs (84 to 92 atoms): 34 to 88 s each on 16 vCPUs (AMD EPYC, Intel Xeon).", "RPBE single point on a slab in our DFT code, with a search for lower electronic states, 2 runs (84 to 92 atoms): 37 to 86 s each on 16 vCPUs (AMD EPYC, Intel Xeon).", "searches for saddles and their ends with a learned potential, and not DFT (92 atoms): 24 s on one shared H100.", "rev-vdW-DF2 force constants of an adsorbate by finite differences in our DFT code, 2 runs (92 atoms): 406 to 539 s each on 16 vCPUs (Intel Xeon)."]}